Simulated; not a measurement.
{"formula": "Rb3NaCu2Cl8", "space_group": "C2/m", "property": "magnetic ground state among collinear orders", "method": {"name": "r²SCAN+rVV10", "program": "dft", "known_error": "On insulators without a U in our tests, it told rightly whether a magnet has a net moment or is an antiferromagnet in 124 of 135, missed measured ordered moments by 0.4 μB on average, and gave an order to 9 of 22 that really have none. Its competing phases and elements may have used any of our builds. Put on one zero, their energies agreed within 0.13 meV per atom in nine of ten, but about one magnetic run in fifty ended in another state."}, "notes": ["The moments are spins alone, and a site's is that within a sphere whose radius is about 0.4 of its atom's shortest bond.", "A label such as Cl2 counts that element's sites, in the structure's order.", "Without a U, the gap in r²SCAN+rVV10 of a compound with moments on an open d shell can be several times too narrow."], "caution": "Some of these results are doubtful; see the notes after them.", "values": {"magnetic_order": "antiferromagnetic", "kind_of_order_is_decided_in_this_method": true, "net_moment_μB_per_formula_unit": 0.0, "site_moments_μB": {"Cu": [0.59, -0.59], "Cl2": [0.09, -0.09], "Cl3": [0.05, -0.05], "Cl1": [0.07, -0.07]}, "list_of_orders": [{"order": "parallel spins", "energy_meV_per_magnetic_atom": 0}, {"order": "spins opposed in none of the Cu–Cu pairs at 5.40 Å and all at 6.87 Å", "energy_meV_per_magnetic_atom": 0.4}, {"order": "spins opposed in all of the Cu–Cu pairs at 5.40 Å and none at 6.87 Å", "energy_meV_per_magnetic_atom": 0.9}, {"order": "spins opposed in all of the Cu–Cu pairs at 5.40 Å and all at 6.87 Å", "energy_meV_per_magnetic_atom": 1.3}, {"order": "the ground state's order (spins opposed in 1/3 of the Cu–Cu pairs at 5.40 Å and 1/3 at 6.87 Å)", "energy_meV_per_magnetic_atom": 27}]}, "structure": {"cell": {"a": 12.068, "b": 7.181, "c": 9.054, "beta": 94.72}, "sites": [["Rb", "2a", 0, 0, 0], ["Rb", "4i", 0.3464, 0, 0.6245], ["Na", "2c", 0, 0, 0.5], ["Cu", "4i", 0.3194, 0, 0.2016], ["Cl", "4i", 0.1684, 0, 0.324], ["Cl", "4i", 0.351, 0, 0.9701], ["Cl", "8j", 0.0946, 0.2415, 0.6988]], "relaxed_in": "r²SCAN+rVV10", "starting_structure": "a calculated one from the Alexandria database"}, "ground_state": {"method": "r²SCAN+rVV10", "program": "dft", "energy_above_hull_meV_per_atom": 74}, "notes_on_the_results": {"notes": ["By their coarse meshes of k-points, the list's energies can be several meV off.", "The crystal's relaxation began in space group P-3m1 with 14 atoms in the primitive cell, and didn't keep that symmetry.", "Spins are parallel out to 5.29 Å, and opposed in all of the Cu–Cu pairs at 5.91 Å and in all at 6.66 Å. The spins form alternating (011) layers, 2.8 Å apart.", "This is the lowest state found from 12 collinear starts. The list's distances and energies, per Cu, are from rougher runs with fewer k-points, on the structure to which parallel spins first relaxed. With the two compared states relaxed and with the full k-points, this state lies 2.2 meV per Cu below parallel spins. The list leaves out further states, from +15.1 up.", "This order ends lower than in the list, after a relaxation that strains the crystal by up to 5.0% and shifts atoms by up to 0.23 Å.", "The starting structure's symmetry leaves electrons in a partly filled degenerate level, which this order's lower symmetry splits. Parallel spins weren't found with the same distortion, so the small difference between the two may hold more than a coupling of the spins."]}}